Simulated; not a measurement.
{"formula": "Pb2CdI6", "space_group": "P-31m", "property": "refractive index and optical absorption", "method": {"name": "r²SCAN+rVV10 by independent particles, moved to HSE06's gap, without excitons, local fields, phonons or spin–orbit coupling", "program": "dft", "known_error": "In our tests on 54 crystals with direct gaps over 1.2 eV, it missed the refractive index measured below the gap by 3% on average, while Abbe numbers were about a quarter too high, and absorption near the edge was often only half the measured."}, "notes": ["Local fields would lower the index and the absorption most for light polarised perpendicular to its layers. In our tests on four layered semiconductors, that index less the one within the layers was 0.2 to 0.6 too high, so a large birefringence may be half the real one, and a small one many times too small or of the wrong sign. If p, d or f levels of Pb and I form a band edge, spin–orbit coupling mixes them, which can brighten a weak or forbidden transition, though not one that parity forbids, and can shrink the spread between polarisations.", "The onsets share the error of HSE06's gap. In our tests on 56 compounds of Tl, Pb or Bi, HSE06 without spin–orbit coupling missed the measured gap by 0.5 eV on average, and was usually too wide.", "If this is a halide perovskite, its gap with the coupling is far too narrow: in our tests by 0.5 eV with germanium, and in static cubic cells by 1.1 to 2.1 with tin and 1.5 with lead.", "Coordinates of k are in the reciprocal axes of the conventional cell.", "The remaining notes are on the crystal's structure and ground state.", "Without spin–orbit coupling, the gap in r²SCAN+rVV10 of a halide of Tl or Pb is typically about 10% too narrow.", "With spin–orbit coupling a gap in r²SCAN+rVV10 is usually too narrow, so it needn't be nearer the real one than the gap without."], "caution": "Some of these results are doubtful; see the notes after them.", "structure": {"cell": {"a": 7.752, "c": 7.023}, "sites": [["Pb", "2c", "1/3", "2/3", 0], ["Cd", "1a", 0, 0, 0], ["I", "6k", 0.3127, 0, 0.2576]], "relaxed_in": "r²SCAN+rVV10", "starting_structure": "a calculated one, made by putting other elements into a structure from the Materials Project or the Crystallography Open Database and relaxing it with the learned potential PET-OMat"}, "values": {"refractive_index_at_long_wavelengths": 2.39, "electronic_permittivity": 5.71, "refractive_index_at_589_nm": 2.56, "refractive_index_at_589_nm_by_polarisation": {"across c": 2.59, "along c": 2.5}, "birefringence_at_long_wavelengths": 0.069, "birefringence_at_589_nm": 0.091, "abbe_number": 11, "onset_of_direct_absorption_at_1_per_μm_eV": 3.32, "onset_above_band_gap_eV": 0.27, "onset_of_direct_absorption_at_10_per_μm_eV": 3.84, "direct_absorption_at_589_nm_per_μm": 0, "efficiency_of_an_ideal_solar_cell_0.5_μm_thick_by_direct_absorption_percent": 1.9}, "ground_state": {"method": "r²SCAN+rVV10", "program": "dft", "energy_above_hull_meV_per_atom": 11, "magnetic_order": "none"}, "notes_on_the_results": {"notes": ["Every transition is moved up by 0.38 eV, which makes the least direct gap 3.30 eV, as in HSE06. The band gap in HSE06 is 3.05 eV, and without phonons nothing is absorbed between the two.", "The transition across r²SCAN+rVV10's least direct gap, at a point near k = (0.4, 0.2, 0.24), is weak: its Kane energy 2|p|²/m is 0.24 eV, as a mean over polarisations (0.36 across c and 0.00 along c). The first transition at that point whose mean Kane energy is 1 eV or more lies 0.71 eV higher.", "Some polarisation reaches 1 per μm at 3.31 eV, and at 3.40 eV all of them do, a spread of 0.09 eV. By axis, it is first reached at 3.31 eV across c and 3.40 eV along c.", "Up to 10 eV, the mean ε₂, smoothed by 0.1 eV, has peaks of 17 at 4.9 eV and 4.9 at 8.5 eV.", "Sunlight (AM1.5G) offers 1.6 mA/cm² above the band gap of 3.05 eV, of which a film 500 nm thick on a mirror, with no reflection at its front, absorbs 0.8 by direct transitions. With only the radiative loss of a perfect absorber with that gap, a film's efficiency would be 1.9%.", "Spin–orbit coupling, which is left out, narrows the least direct gap by 0.76 eV, and may move the onsets by as much. The Abbe number would be lower, with the edge so near to blue light. A solar cell's efficiency could be far from this one."]}, "run_times": {"this_property": ["HSE06 single point with band energies (9 atoms, 36 k-points, bands at 4 k-points): 24 s on 16 vCPUs (AMD EPYC 9R45).", "r²SCAN+rVV10 single point with independent-particle optics (9 atoms, 4×4×4 k-mesh, 137 bands, k·p interpolation between the k-points): 82 s on 4 vCPUs (Intel Xeon).", "r²SCAN+rVV10 single point with independent-particle optics (9 atoms, 4×4×4 k-mesh, 1 k-point for the optics, 24 empty bands): 41 s on 4 vCPUs (Intel Xeon).", "Together these used 15 vCPU-minutes."]}}